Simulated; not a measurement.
{"series": "The Σ29 (423)[11-2] symmetric tilt boundary in bcc crystals", "what_changes": "the crystal", "about": "These values are gathered from the members' own records, and the series may have further members that aren't given here. A pair of members is compared in the methods that have both. The methods disagree on it if two put it in opposite orders, each by more than any stated margin, and it's otherwise too close to tell if one is within that margin. Signs are counted likewise. A percentage is null where the mean size is within the margin. Agreement between methods doesn't show that they're right.", "quantities": [{"quantity": "the boundary's energy, in J/m²", "methods_and_checks": ["DFT at 0 K in the DFT code, on the lowest form that a search with potentials found, but for any that was set aside. r²SCAN relaxed it, and PBEsol and RPBE are single points, scaled to their own bulk volumes. The parted faces keep the boundary's repeat, with no larger reconstruction, and may keep part of the boundary. This sort missed its lab check, of clean boundaries in metals. The median of three of our higher-energy boundaries stood for a polycrystal. The energies were measured hot, and ours are at 0 K. Works of separation are unchecked."], "members": [{"member": "Mo", "r²SCAN": 2.058, "PBEsol": 2.009, "RPBE": 1.846}, {"member": "Nb", "r²SCAN": 1.09, "PBEsol": 1.164, "RPBE": 1.052}, {"member": "Ta", "r²SCAN": 1.345, "PBEsol": 1.372, "RPBE": 1.251}, {"member": "W", "r²SCAN": 2.698, "PBEsol": 2.58, "RPBE": 2.406}], "agreement": {"margin": 0.02, "all methods": {"on_each_member's_sign": {"agree": 4, "disagree": 0}, "on_each_pair's_order": {"agree": 6, "disagree": 0}}, "PBEsol against r²SCAN": {"on_each_member's_sign": {"agree": 4, "disagree": 0}, "on_each_pair's_order": {"agree": 6, "disagree": 0}, "mean_difference": -0.0165, "mean_absolute_difference_as_percent_of_the_mean_size": 3.7, "mean_absolute_difference_in_changes_between_members_as_percent_of_their_mean_size": 11.8}, "RPBE against r²SCAN": {"on_each_member's_sign": {"agree": 4, "disagree": 0}, "on_each_pair's_order": {"agree": 6, "disagree": 0}, "mean_difference": -0.159, "mean_absolute_difference_as_percent_of_the_mean_size": 8.8, "mean_absolute_difference_in_changes_between_members_as_percent_of_their_mean_size": 15.9}}}, {"quantity": "the work of separation, in J/m²", "methods_and_checks": ["DFT at 0 K in the DFT code, on the lowest form that a search with potentials found, but for any that was set aside. r²SCAN relaxed it, and PBEsol and RPBE are single points, scaled to their own bulk volumes. The parted faces keep the boundary's repeat, with no larger reconstruction, and may keep part of the boundary. This sort missed its lab check, of clean boundaries in metals. The median of three of our higher-energy boundaries stood for a polycrystal. The energies were measured hot, and ours are at 0 K. Works of separation are unchecked."], "members": [{"member": "Mo", "r²SCAN": 4.52, "PBEsol": 4.8, "RPBE": 3.88}, {"member": "Nb", "r²SCAN": 3.92, "PBEsol": 4.09, "RPBE": 3.34}, {"member": "Ta", "r²SCAN": 4.45, "PBEsol": 4.53, "RPBE": 3.8}, {"member": "W", "r²SCAN": 5.12, "PBEsol": 5.32, "RPBE": 4.44}], "agreement": {"margin": 0.04, "all methods": {"on_each_member's_sign": {"agree": 4, "disagree": 0}, "on_each_pair's_order": {"agree": 6, "disagree": 0}}, "PBEsol against r²SCAN": {"on_each_member's_sign": {"agree": 4, "disagree": 0}, "on_each_pair's_order": {"agree": 6, "disagree": 0}, "mean_difference": 0.183, "mean_absolute_difference_as_percent_of_the_mean_size": 4.1, "mean_absolute_difference_in_changes_between_members_as_percent_of_their_mean_size": 17.2}, "RPBE against r²SCAN": {"on_each_member's_sign": {"agree": 4, "disagree": 0}, "on_each_pair's_order": {"agree": 6, "disagree": 0}, "mean_difference": -0.637, "mean_absolute_difference_as_percent_of_the_mean_size": 14.2, "mean_absolute_difference_in_changes_between_members_as_percent_of_their_mean_size": 8.4}}}, {"quantity": "the excess volume, in Å³/Å²", "methods_and_checks": ["DFT at 0 K in the DFT code, on the lowest form that a search with potentials found, but for any that was set aside. r²SCAN relaxed it, and PBEsol and RPBE are single points, scaled to their own bulk volumes. The parted faces keep the boundary's repeat, with no larger reconstruction, and may keep part of the boundary. This sort missed its lab check, of clean boundaries in metals. The median of three of our higher-energy boundaries stood for a polycrystal. The energies were measured hot, and ours are at 0 K. Works of separation are unchecked."], "members": [{"member": "Mo", "r²SCAN": 0.22}, {"member": "Nb", "r²SCAN": 0.1}, {"member": "Ta", "r²SCAN": 0.11}, {"member": "W", "r²SCAN": 0.27}]}]}